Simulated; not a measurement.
{"series": "AlN with 4 Mg on cation sites and 4 X on cation sites, in a cell of 48 formula units, as a film at +1% strain", "what_changes": "the element X", "about": "These values are gathered from the members' own records, and the series may have further members that aren't given here. A pair of members is compared in the methods that have both. The methods disagree on it if two put it in opposite orders, each by more than any stated margin, and it's otherwise too close to tell if one is within that margin. Signs are counted likewise. A percentage is null where the mean size is within the margin. Agreement between methods doesn't show that they're right.", "quantities": [{"quantity": "the wurtzite phase's gap, in eV", "methods_and_checks": ["DFT, from structures that the learned potential PET-MAD proposed. Each semilocal functional has its own relaxations, and any other method is a single point on those of r²SCAN+rVV10. A film is a bulk cell, strained from its own composition's stress-free wurtzite phase. The gap counts a defect's level. The nearest checks against measurements follow. The HSE06 gap, against AlScN, AlBN, AlYN and ZnMgO films: 12% off on 13 values (mark 10%); the changes are 39% off; 7 of 8 go the right way. This missed our marks."], "members": [{"member": "Ti", "r²SCAN+rVV10": 2.22, "r²SCAN": 2.22, "PBEsol": 1.92, "LDA": 1.91, "HSE06": 3.15}, {"member": "Zr", "r²SCAN+rVV10": 2.88, "r²SCAN": 2.9, "PBEsol": 2.48, "LDA": 2.46, "HSE06": 3.68}, {"member": "Hf", "r²SCAN+rVV10": 3.13, "r²SCAN": 3.15, "PBEsol": 2.68, "LDA": 2.67, "HSE06": 3.91}, {"member": "Si", "r²SCAN+rVV10": 4.02, "r²SCAN": 4.02, "PBEsol": 3.31, "LDA": 3.56, "HSE06": 4.79}], "agreement": {"margin": 0.03, "all methods": {"on_each_member's_sign": {"agree": 4, "disagree": 0}, "on_each_pair's_order": {"agree": 6, "disagree": 0}}, "r²SCAN against r²SCAN+rVV10": {"on_each_member's_sign": {"agree": 4, "disagree": 0}, "on_each_pair's_order": {"agree": 6, "disagree": 0}, "mean_difference": 0.01, "mean_absolute_difference_as_percent_of_the_mean_size": 0.3, "mean_absolute_difference_in_changes_between_members_as_percent_of_their_mean_size": 1.4}, "PBEsol against r²SCAN+rVV10": {"on_each_member's_sign": {"agree": 4, "disagree": 0}, "on_each_pair's_order": {"agree": 6, "disagree": 0}, "mean_difference": -0.465, "mean_absolute_difference_as_percent_of_the_mean_size": 15.2, "mean_absolute_difference_in_changes_between_members_as_percent_of_their_mean_size": 22.7}, "LDA against r²SCAN+rVV10": {"on_each_member's_sign": {"agree": 4, "disagree": 0}, "on_each_pair's_order": {"agree": 6, "disagree": 0}, "mean_difference": -0.412, "mean_absolute_difference_as_percent_of_the_mean_size": 13.5, "mean_absolute_difference_in_changes_between_members_as_percent_of_their_mean_size": 8.7}, "HSE06 against r²SCAN+rVV10": {"on_each_member's_sign": {"agree": 4, "disagree": 0}, "on_each_pair's_order": {"agree": 6, "disagree": 0}, "mean_difference": 0.82, "mean_absolute_difference_as_percent_of_the_mean_size": 26.8, "mean_absolute_difference_in_changes_between_members_as_percent_of_their_mean_size": 8.8}}}, {"quantity": "the barrier to uniform reversal by the layered hexagonal structure, in meV per formula unit", "methods_and_checks": ["DFT, from structures that the learned potential PET-MAD proposed. Each semilocal functional has its own relaxations, and any other method is a single point on those of r²SCAN+rVV10. A film is a bulk cell, strained from its own composition's stress-free wurtzite phase. A barrier is its top over the starting state, so it leaves out the larger climb from any lower structure on the way. Barriers have no measured values. The nearest checks against measurements follow, for r²SCAN+rVV10. The steepest slope of a uniform reversal's energy against its polarisation, in stress-free cells, against alloy films' coercive fields: 4.0 times as large on 9 values (mark 50%). This missed our marks. In clamped AlScN it's 6 times. Films switch by nuclei and moving walls. That slope's relative changes, against those of coercive fields: the changes are 39% off; 12 of 14 go the right way. This met our marks."], "members": [{"member": "Ti", "r²SCAN+rVV10": 248.3, "r²SCAN": 256.2, "PBEsol": 215.1, "LDA": 213.2, "HSE06": 246.8}, {"member": "Zr", "r²SCAN+rVV10": 256.7, "r²SCAN": 263.2, "PBEsol": 222.9, "LDA": 223.5, "HSE06": 252.3}, {"member": "Hf", "r²SCAN+rVV10": 255.2, "r²SCAN": 262.3, "PBEsol": 223.1, "LDA": 223.7, "HSE06": 255.4}, {"member": "Si", "r²SCAN+rVV10": 346.3, "r²SCAN": 353.6, "PBEsol": 310.1, "LDA": 312.2, "HSE06": 344.1}], "agreement": {"margin": 2.0, "all methods": {"on_each_member's_sign": {"agree": 4, "disagree": 0}, "on_each_pair's_order": {"agree": 5, "disagree": 0, "too_close_to_tell": 1}}, "r²SCAN against r²SCAN+rVV10": {"on_each_member's_sign": {"agree": 4, "disagree": 0}, "on_each_pair's_order": {"agree": 5, "disagree": 0, "too_close_to_tell": 1}, "mean_difference": 7.2, "mean_absolute_difference_as_percent_of_the_mean_size": 2.6, "mean_absolute_difference_in_changes_between_members_as_percent_of_their_mean_size": 1.5}, "PBEsol against r²SCAN+rVV10": {"on_each_member's_sign": {"agree": 4, "disagree": 0}, "on_each_pair's_order": {"agree": 5, "disagree": 0, "too_close_to_tell": 1}, "mean_difference": -33.8, "mean_absolute_difference_as_percent_of_the_mean_size": 12.2, "mean_absolute_difference_in_changes_between_members_as_percent_of_their_mean_size": 4.4}, "LDA against r²SCAN+rVV10": {"on_each_member's_sign": {"agree": 4, "disagree": 0}, "on_each_pair's_order": {"agree": 5, "disagree": 0, "too_close_to_tell": 1}, "mean_difference": -33.5, "mean_absolute_difference_as_percent_of_the_mean_size": 12.1, "mean_absolute_difference_in_changes_between_members_as_percent_of_their_mean_size": 4.0}, "HSE06 against r²SCAN+rVV10": {"on_each_member's_sign": {"agree": 4, "disagree": 0}, "on_each_pair's_order": {"agree": 5, "disagree": 0, "too_close_to_tell": 1}, "mean_difference": -1.97, "mean_absolute_difference_as_percent_of_the_mean_size": 0.8, "mean_absolute_difference_in_changes_between_members_as_percent_of_their_mean_size": 4.9}}}, {"quantity": "the barrier on the lowest free path found, in meV per formula unit", "methods_and_checks": ["DFT, from structures that the learned potential PET-MAD proposed. Each semilocal functional has its own relaxations, and any other method is a single point on those of r²SCAN+rVV10. A film is a bulk cell, strained from its own composition's stress-free wurtzite phase. A barrier is its top over the starting state, so it leaves out the larger climb from any lower structure on the way. On a free path the rows of atoms needn't reverse in step, so its barrier depends on the cell's size. The main method is r²SCAN+rVV10. The other methods have only the saddle that is highest in the main one. Barriers have no measured values. The nearest checks against measurements follow, for r²SCAN+rVV10. The steepest slope of a uniform reversal's energy against its polarisation, in stress-free cells, against alloy films' coercive fields: 4.0 times as large on 9 values (mark 50%). This missed our marks. In clamped AlScN it's 6 times. Films switch by nuclei and moving walls. That slope's relative changes, against those of coercive fields: the changes are 39% off; 12 of 14 go the right way. This met our marks."], "members": [{"member": "Ti", "r²SCAN+rVV10": 76.5, "r²SCAN": 73.5, "PBEsol": 73.6, "LDA": 76.3, "HSE06": 73.5}, {"member": "Zr", "r²SCAN+rVV10": 75.4, "r²SCAN": 73.0, "PBEsol": 73.0, "LDA": 74.9, "HSE06": 72.9}, {"member": "Hf", "r²SCAN+rVV10": 76.5, "r²SCAN": 74.5, "PBEsol": 74.2, "LDA": 76.1, "HSE06": 74.1}, {"member": "Si", "r²SCAN+rVV10": 83.3, "r²SCAN": 80.0, "PBEsol": 81.2, "LDA": 84.1, "HSE06": 80.5}], "agreement": {"margin": 2.0, "all methods": {"on_each_member's_sign": {"agree": 4, "disagree": 0}, "on_each_pair's_order": {"agree": 3, "disagree": 0, "too_close_to_tell": 3}}, "r²SCAN against r²SCAN+rVV10": {"on_each_member's_sign": {"agree": 4, "disagree": 0}, "on_each_pair's_order": {"agree": 3, "disagree": 0, "too_close_to_tell": 3}, "mean_difference": -2.68, "mean_absolute_difference_as_percent_of_the_mean_size": 3.4, "mean_absolute_difference_in_changes_between_members_as_percent_of_their_mean_size": 19.0}, "PBEsol against r²SCAN+rVV10": {"on_each_member's_sign": {"agree": 4, "disagree": 0}, "on_each_pair's_order": {"agree": 3, "disagree": 0, "too_close_to_tell": 3}, "mean_difference": -2.43, "mean_absolute_difference_as_percent_of_the_mean_size": 3.1, "mean_absolute_difference_in_changes_between_members_as_percent_of_their_mean_size": 10.5}, "LDA against r²SCAN+rVV10": {"on_each_member's_sign": {"agree": 4, "disagree": 0}, "on_each_pair's_order": {"agree": 3, "disagree": 0, "too_close_to_tell": 3}, "mean_difference": -0.075, "mean_absolute_difference_as_percent_of_the_mean_size": 0.6, "mean_absolute_difference_in_changes_between_members_as_percent_of_their_mean_size": 17.3}, "HSE06 against r²SCAN+rVV10": {"on_each_member's_sign": {"agree": 4, "disagree": 0}, "on_each_pair's_order": {"agree": 3, "disagree": 0, "too_close_to_tell": 3}, "mean_difference": -2.68, "mean_absolute_difference_as_percent_of_the_mean_size": 3.4, "mean_absolute_difference_in_changes_between_members_as_percent_of_their_mean_size": 8.9}}}, {"quantity": "the polarisation that reverses by the layered hexagonal structure, in μC/cm²", "methods_and_checks": ["DFT, from structures that the learned potential PET-MAD proposed. Each semilocal functional has its own relaxations, and any other method is a single point on those of r²SCAN+rVV10. A film is a bulk cell, strained from its own composition's stress-free wurtzite phase. The nearest checks against measurements follow, for r²SCAN+rVV10. The polarisation, against the remanent one of AlScN, AlBN, AlYN, AlGdN, GaScN and ZnMgO films: 7% off on 15 values (mark 10%); the changes are 37% off; 6 of 6 go the right way. This met our marks."], "members": [{"member": "Ti", "r²SCAN+rVV10": 123.8, "r²SCAN": 123.8, "PBEsol": 122.3, "LDA": 123.9}, {"member": "Zr", "r²SCAN+rVV10": 118.3, "r²SCAN": 118.3, "PBEsol": 116.7, "LDA": 118.0}, {"member": "Hf", "r²SCAN+rVV10": 118.8, "r²SCAN": 118.9, "PBEsol": 117.2, "LDA": 118.8}, {"member": "Si", "r²SCAN+rVV10": 130.4, "r²SCAN": 130.3, "PBEsol": 129.1, "LDA": 131.1}], "agreement": {"margin": 0.3, "all methods": {"on_each_member's_sign": {"agree": 4, "disagree": 0}, "on_each_pair's_order": {"agree": 6, "disagree": 0}}, "r²SCAN against r²SCAN+rVV10": {"on_each_member's_sign": {"agree": 4, "disagree": 0}, "on_each_pair's_order": {"agree": 6, "disagree": 0}, "mean_difference": 0.0, "mean_absolute_difference_as_percent_of_the_mean_size": 0.0, "mean_absolute_difference_in_changes_between_members_as_percent_of_their_mean_size": 1.5}, "PBEsol against r²SCAN+rVV10": {"on_each_member's_sign": {"agree": 4, "disagree": 0}, "on_each_pair's_order": {"agree": 6, "disagree": 0}, "mean_difference": -1.5, "mean_absolute_difference_as_percent_of_the_mean_size": 1.2, "mean_absolute_difference_in_changes_between_members_as_percent_of_their_mean_size": 2.4}, "LDA against r²SCAN+rVV10": {"on_each_member's_sign": {"agree": 4, "disagree": 0}, "on_each_pair's_order": {"agree": 6, "disagree": 0}, "mean_difference": 0.125, "mean_absolute_difference_as_percent_of_the_mean_size": 0.2, "mean_absolute_difference_in_changes_between_members_as_percent_of_their_mean_size": 7.5}}}]}